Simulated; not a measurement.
{"formula": "Pd3Pt2Au3", "space_group": "Immm", "property": "orbital make-up of the electronic states", "method": {"name": "r²SCAN, with Löwdin's projections of the states", "program": "our DFT code", "known_error": "In our tests on 61 crystals, our DFT code and VASP agreed within 0.05 eV on a centre and 1 point on a share nine times in ten, but another choice of orbitals often changes a share by 10 to 60% of itself, and typically moves a centre by 0.1 eV, or by 0.3 for an early metal's d and 0.7 for a metal's p."}, "notes": ["Our DFT code projects the states on free atoms' orbitals, made orthogonal by Löwdin's method, and our own script averages over energy, so counts and shares are approximate.", "A shell's centre is the mean energy of the middle 80% of its filled states, over all its element's atoms, and its marks are the means around their 10% and 90% points. Its count includes its share of the bonds, so a formally empty shell has one too.", "Energies are from the Fermi level, and states are counted down to −12 eV. A shell may have gaps between its marks, so its centre is a mean and needn't be a level. Weight in a distant band can pull a mark far out, and the centre too.", "Densities of states are of both spins, and are converged to about 5%, except beside narrow peaks and in dips. Those at the Fermi level are averaged over about 0.1 eV, so beside a steep edge they take in its tail.", "The rest of the states lies in shells that aren't named, such as most elements' outer s, or in no orbital, as between the atoms. Most metals' empty p shells aren't projected on, so their neighbours' counts and shares take in part of that weight.", "These states are calculated without spin–orbit coupling, which would split Au 5d and Pt 5d."], "structure": {"cell": {"a": 3.958, "b": 3.972, "c": 16.209}, "sites": [["Pd", "2a", 0, 0, 0], ["Pd", "4j", 0.5, 0, 0.3734], ["Pt", "4i", 0, 0, 0.2498], ["Au", "2c", 0.5, 0.5, 0], ["Au", "4j", 0.5, 0, 0.1252]], "relaxed_in": "r²SCAN", "starting_structure": "a calculated one from the Alexandria database"}, "values": {"filled_shells": {"Pd 4d": {"electrons_per_atom": 9.4, "centre_eV": -2.2, "lower_mark_eV": -4.9, "upper_mark_eV": -0.4}, "Pt 5d": {"electrons_per_atom": 9.0, "centre_eV": -2.67, "lower_mark_eV": -5.4, "upper_mark_eV": -0.4}, "Au 5d": {"electrons_per_atom": 9.7, "centre_eV": -4.01, "lower_mark_eV": -5.7, "upper_mark_eV": -1.3}}, "states_at_the_fermi_level_per_eV_per_atom": 1.01, "mean_states_per_eV_per_atom_in_ranges_from_the_fermi_level": {"−1.5 to 0 eV": 1.67, "−0.3 to 0 eV": 1.64, "0 to 0.3 eV": 0.62, "0 to 1.5 eV": 0.35}, "shares_at_the_fermi_level_percent": {"Pd 4d": 43, "Pt 5d": 36, "Au 5d": 12, "the rest": 9}, "states_at_the_fermi_level_per_eV_per_atom_of_its_element": {"Pd 4d": 1.15, "Pt 5d": 1.46, "Au 5d": 0.32}}, "ground_state": {"method": "r²SCAN", "program": "our DFT code", "energy_above_hull_meV_per_atom": 45, "magnetic_order": "none"}, "notes_on_the_results": {"notes": ["Within 1.5 eV of the Fermi level the density of states, per eV and atom and averaged over about 0.1 eV, is highest (2.11) at −0.35 eV. Within 1.5 eV of the Fermi level it is lowest (0.23) at +0.70 eV."]}, "run_times": {"this_property": ["Our DFT code, r²SCAN single point with density of states (8 atoms, 9×9×9 k-mesh, 17×17×17 k-mesh for the density of states): 35 s on 16 vCPUs (AMD EPYC)."]}}